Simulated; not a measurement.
{"formula": "CsAgMgBr4", "space_group": "P2_1/m", "property": "refractive index and optical absorption", "method": {"name": "r²SCAN+rVV10 by independent particles, moved to HSE06's gap, without excitons, local fields, phonons or spin–orbit coupling", "program": "dft", "known_error": "In our tests on 54 crystals with direct gaps over 1.2 eV, it missed the refractive index measured below the gap by 3% on average, while Abbe numbers were about a quarter too high, and absorption near the edge was often only half the measured."}, "notes": ["The onsets share the error of HSE06's gap. In our tests on 80 compounds of Cu or Ag, HSE06 missed the measured gap by 0.35 eV on average, and was usually too narrow.", "The remaining notes are on the crystal's structure and ground state.", "r²SCAN+rVV10 puts Cu's and Ag's filled d levels too high, so such a compound's gap is typically 1 to 2 eV too narrow, and can close."], "caution": "The crystal's structure or ground state is in some doubt; see the notes after the results.", "structure": {"cell": {"a": 6.48, "b": 7.488, "c": 10.178, "beta": 113.72}, "sites": [["Cs", "2e", 0.1549, 0.25, 0.422], ["Ag", "2e", 0.3449, 0.25, 0.9797], ["Mg", "2e", 0.6752, 0.25, 0.8149], ["Br", "2e", 0.7732, 0.25, 0.6038], ["Br", "2e", 0.9923, 0.25, 0.0516], ["Br", "4f", 0.402, -0.0009, 0.7894]], "relaxed_in": "r²SCAN+rVV10", "starting_structure": "a calculated one from the Alexandria database"}, "values": {"refractive_index_at_long_wavelengths": 1.8, "electronic_permittivity": 3.23, "refractive_index_at_589_nm": 1.83, "refractive_index_at_589_nm_by_polarisation": {"at 37° from a": 1.82, "along b": 1.82, "at 13° from c": 1.85}, "birefringence_at_long_wavelengths": 0.033, "birefringence_at_589_nm": 0.036, "abbe_number": 32, "onset_of_direct_absorption_at_1_per_μm_eV": 4.66, "onset_above_band_gap_eV": 0.69, "onset_of_direct_absorption_at_10_per_μm_eV": 5.54, "direct_absorption_at_589_nm_per_μm": 0, "efficiency_of_an_ideal_solar_cell_0.5_μm_thick_by_direct_absorption_percent": 0.0}, "ground_state": {"method": "r²SCAN+rVV10", "program": "dft", "energy_above_hull_meV_per_atom": 72, "magnetic_order": "none"}, "notes_on_the_results": {"notes": ["Every transition is moved up by 0.75 eV, which makes the least direct gap 4.00 eV, as in HSE06. The band gap in HSE06 is 3.97 eV, and without phonons nothing is absorbed between the two.", "The transition across r²SCAN+rVV10's least direct gap, at Γ, is forbidden or nearly so: its Kane energy 2|p|²/m is under 0.01 eV. The first transition at that point whose mean Kane energy is 1 eV or more lies 0.64 eV higher.", "Direct absorption that is under 1 per μm, but can still matter in a thick piece, begins at the least direct gap of 4.00 eV.", "Some polarisation reaches 1 per μm at 4.63 eV, and at 5.07 eV all of them do, a spread of 0.44 eV. The first polarisation lies along b and the last at 11° from c, 90° apart.", "Up to 11 eV, the mean ε₂, smoothed by 0.1 eV, has peaks of 1.6 at 6.0 eV and 5.0 at 8.3 eV.", "The remaining notes are on the crystal's structure and ground state.", "The crystal's relaxation moved far from the starting structure."]}, "run_times": {"this_property": ["HSE06 single point with band energies (14 atoms, 12 k-points, bands at 5 k-points): 18 s on 16 vCPUs (Intel Xeon).", "r²SCAN+rVV10 single point with independent-particle optics (14 atoms, 40 k-points, 145 bands, k·p interpolation between the k-points): 72 s on 4 vCPUs (Intel Xeon).", "r²SCAN+rVV10 single point with independent-particle optics (14 atoms, 40 k-points, 1 k-point for the optics, 33 empty bands): 52 s on 4 vCPUs (Intel Xeon).", "Together these used 13 vCPU-minutes."]}}